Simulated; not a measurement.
{"formula": "SrLaPd2P2", "space_group": "P-3m1", "property": "relaxed structure and formation energy", "method": {"name": "r²SCAN", "program": "dft", "known_error": "On compounds other than oxides and halides in our tests, it missed measured formation enthalpies by 0.06 eV per atom and volumes by 1.6% on average. Its competing phases and elements may have used any of our builds. Put on one zero, their energies agreed within 0.13 meV per atom in nine of ten, but about one magnetic run in fifty ended in another state."}, "notes": ["A learned potential took the relaxation's first steps, and DFT finished it. No distortion of lower symmetry was looked for, except any that an order of spins or orbitals brings, so the crystal may be unstable against one.", "The hull is built from a list of measured and predicted phases of these elements, in the same method. Most of those were relaxed by a learned potential and then loosely by DFT, which in a few left the potential's cell as it was.", "In our tests the cohesive energies of 22 transition metals missed by 0.4 eV per atom on average, and a compound carries its elements' errors in proportion.", "The states at the Fermi level are averaged over about 0.1 eV.", "Our list of phases has no other structure of this formula, so none was compared."], "structure": {"cell": {"a": 4.211, "c": 8.437}, "sites": [["Sr", "1a", 0, 0, 0], ["La", "1b", 0, 0, 0.5], ["Pd", "2d", "1/3", "2/3", 0.2543], ["P", "2d", "1/3", "2/3", 0.7382]], "relaxed_in": "r²SCAN", "before_relaxation": {"source": "a calculated one from the Open Quantum Materials Database", "space_group": "P-3m1", "cell": {"a": 4.226, "c": 8.413}, "sites": [["Sr", "1a", 0, 0, 0], ["La", "1b", 0, 0, 0.5], ["Pd", "2d", "1/3", "2/3", 0.2552], ["P", "2d", "1/3", "2/3", 0.7363]]}}, "values": {"formation_energy_eV_per_atom": -1.303, "energy_above_hull_meV_per_atom": 0, "cohesive_energy_eV_per_atom": 4.75, "band_gap_eV": 0.0, "states_at_fermi_level_per_eV_per_atom": 0.23, "unenhanced_sommerfeld_coefficient_mJ_per_K2_per_mol_of_atoms": 0.54, "density_g_per_cm3": 6.43, "volume_Å3_per_atom": 21.59, "magnetic_order": "none", "dimensions_of_bonding": 3, "is_polar": false, "nearest_neighbours_Å": {"Pd–P": 2.43, "La–P": 3.15, "Sr–Pd": 3.24}, "neighbours": {"Sr": "6 Pd at 3.24 Å and 6 P at 3.28 Å [SrP₆ octahedron, angles 80 to 100°]", "La": "6 P at 3.15 Å and 6 Pd at 3.19 Å [LaP₆ octahedron, angles 84 to 96°]", "Pd": "3 P at 2.43 Å, 3 La at 3.19 Å and 3 Sr at 3.24 Å [PdP₃ trigonal plane]", "P": "3 Pd at 2.43 Å, 3 La at 3.15 Å and 3 Sr at 3.28 Å"}, "lowest_mixture_of_other_formulas": [{"formula": "LaPdP", "space_group": "P6_3/mmc", "share_of_atoms": 0.5, "formation_energy_eV_per_atom": -1.442, "structure_is_from": "the Materials Project"}, {"formula": "SrPdP", "space_group": "P6_3/mmc", "share_of_atoms": 0.5, "formation_energy_eV_per_atom": -1.117, "structure_is_by_analogy": true}], "energy_above_that_mixture_meV_per_atom": -23}, "notes_on_the_results": {"notes": ["Through its 6 P, Sr shares faces with 2 La, edges with 6 Sr and 6 Pd, and corners with 12 La and 6 Pd. Through its 6 P, La shares faces with 2 Sr, edges with 6 La and 6 Pd, and corners with 12 Sr and 6 Pd. Through its 3 P, Pd shares edges with 3 Sr and 3 La, and corners with 3 Sr, 3 La and 6 Pd (Pd–P–Pd 120°).", "The formation energy is relative to fcc Sr (ferromagnetic in r²SCAN, unlike the real metal; the moments lower that metal by about 8 meV per Sr atom), double hcp La, fcc Pd (ferromagnetic in r²SCAN, unlike the real metal; the moments lower that metal by about 10 meV per Pd atom) and black P (measured enthalpies usually start from red P or else from white P, which lies higher).", "The relaxed crystal is itself among the listed phases, one from Alexandria.", "No lower state came from starting with parallel spins."]}, "run_times": {"relaxation_and_ground_state": ["The learned potential PET-MAD, first guess at the structure, which DFT may not use (6 atoms): 13 s on 4 vCPUs (Intel Xeon).", "r²SCAN single point, 5 runs (6 atoms): from 7 s (375 k-points, light settings) to 22 s (882 k-points) on 4 vCPUs (AMD EPYC), summing to 68 s.", "r²SCAN relaxation (6 atoms, 375 k-points, 5 steps): 25 s on 4 vCPUs (AMD EPYC).", "r²SCAN single point with band energies (6 atoms, 450 k-points, bands at 212 k-points): 24 s on 4 vCPUs (AMD EPYC).", "Together these used 8.7 vCPU-minutes."]}}